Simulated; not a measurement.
{"formula": "Au2(SeO3)2(SeO4)", "space_group": "Cmc2_1", "property": "large polarons", "method": {"name": "r²SCAN+rVV10, by Fröhlich's model and Feynman's solution of it, from the band masses, the Born charges and the vibrations at Γ, with the response to a field in r²SCAN", "program": "dft", "known_error": "In our tests on six simple semiconductors and halides, the electrons' coupling lay within 20% of the value that follows from measurements in five (listed by Devreese, arXiv:cond-mat/0004497) and was half of it in CuCl (whose measured phonon we took from memory), and holes, edges of d or f bands and compounds of Pb, Bi or Po weren't tested."}, "notes": ["Spin–orbit coupling is left out. Where an edge is made of the levels of Au or Se, other than s levels, it can change that carrier's mass severalfold, and the other values change with the mass.", "Masses are in electron masses, at the polar phonons' energy from each band edge, and α is the Fröhlich coupling. The model leaves out short-range forces, which can trap a carrier whatever its α.", "Here k is in the reciprocal vectors of the cell that is given.", "The remaining notes are on the crystal's structure and ground state.", "In our tests on compounds of Rh, Ir, Pd, Pt or Au with oxygen or a halogen, the gap in r²SCAN+rVV10 was typically 30 to 50% narrower than HSE06's, which may itself be too wide."], "caution": "Some of these results are doubtful; see the notes after them.", "values": {"electron_frohlich_coupling": 1.19, "electron_polaron_binding_meV": 67, "electron_polaron_mass_m_e": 0.7, "hole_frohlich_coupling": 2.71, "hole_polaron_binding_meV": 156, "hole_polaron_mass_m_e": 6.8, "mean_longitudinal_polar_phonon_meV": 59}, "structure": {"cell": {"a": 16.738, "b": 6.293, "c": 8.269}, "sites": [["Au", "8b", 0.1597, 0.0324, 0], ["Se", "4a", 0, 0.1351, 0.6558], ["Se", "8b", 0.1605, 0.4587, 0.3785], ["O", "4a", 0, 0.2349, 0.476], ["O", "4a", 0, 0.2897, 0.8111], ["O", "8b", 0.0793, 0.0362, 0.1783], ["O", "8b", 0.1533, 0.3461, 0.0219], ["O", "8b", 0.1698, 0.2776, 0.535], ["O", "8b", 0.2402, 0.0287, 0.8212]], "relaxed_in": "r²SCAN+rVV10", "starting_structure": "a measured one from the Crystallography Open Database"}, "ground_state": {"method": "r²SCAN+rVV10", "program": "dft", "energy_above_hull_meV_per_atom": 8, "magnetic_order": "none"}, "notes_on_the_results": {"notes": ["ε∞ is 4.35 and ε₀ is 6.89, and 1/ε∞ − 1/ε₀, as a mean over directions, is 0.0832. The longitudinal polar modes that screen most lie between 18 and 96 meV. One mean stands for them only roughly.", "Electrons, at Γ: the conductivity mass is 0.54, and α uses ⟨√m⟩² = 0.69. Summed over the polar modes, α is 1.19, and with a mean phonon of 56 meV the length √(ħ/2mω) is 10.0 Å. The polaron is bound by 67.1 meV, and its mass is 0.70. With the band's anisotropy, the coupling adds to the polaron's mass, to first order, as α = 1.46 would in a round band. By direction and band, the masses run from about 0.23 to 2.3 or more, so one mass stands for them only roughly.", "Holes, at the zone-boundary point k = (1, 0, 0): the conductivity mass is 3.4, and α uses ⟨√m⟩² = 3.8. Summed over the polar modes, α is 2.71, and with a mean phonon of 56 meV the length √(ħ/2mω) is 4.2 Å. The polaron is bound by 156 meV, and its mass is 6.8. With the band's anisotropy, the coupling adds to the polaron's mass, to first order, as α = 3.37 would in a round band. By direction and band, the masses run from about 1.8 to 30 or more, so one mass stands for them only roughly. So heavy a carrier, with so short a length, may really be a small polaron, which this model doesn't describe. Many carriers would lie further from the edge than the band was followed, so the conductivity mass and the polaron's mass are rough.", "Each band within 0.12 eV of an edge is calculated out to 0.4 Å⁻¹ from it, and interpolated smoothly between the calculated directions. The conductivity mass is from the carriers' mean squared speed in those bands, by Boltzmann's weights. Their kT is set to two fifths of the phonons' energy, so that a parabolic band's current would be carried at that energy.", "For the coupling and the range of masses, a band is taken as a parabola in each direction, which understates α and the polaron's mass where it flattens further out. Where it doesn't reach the phonons' energy, the parabola is fitted where it comes nearest to that, and is rough. In the coupling, a split-off band counts by its Boltzmann factor at 300 K, or is left out if it's over 0.04 eV away and flat in some direction. A polaron's mass is the conductivity mass times the factor that Feynman's whole solution gives for the ellipsoid that best fits its band.", "With so narrow a calculated gap, ε∞ and a light band's mass can be far off, and the polarons' values with them."]}, "run_times": {"this_property": ["r²SCAN+rVV10 finite-difference Γ-point phonons with their ground state (30 atoms, 48 k-points): 5.9 min on 16 vCPUs (AMD EPYC).", "r²SCAN DFPT permittivity and Born charges with their ground state (30 atoms, 48 k-points, further k-points of its own for the field's response): 4.3 min on 16 vCPUs (AMD EPYC).", "r²SCAN+rVV10 single point with band energies, 2 runs (30 atoms, 24 k-points, bands at 56 k-points): 20 to 25 s each on 16 vCPUs (AMD EPYC).", "r²SCAN+rVV10 single point with band energies (30 atoms, 24 k-points, bands at 169 k-points): 3.8 min on 16 vCPUs (Intel Xeon).", "Together these used 3.9 vCPU-hours."]}}